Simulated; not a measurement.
{"formula": "SrClF", "space_group": "P4/nmm", "property": "the elastic constants, and the bulk, shear and Young's moduli", "method": {"name": "small strains, starting from the crystal as relaxed in PBE", "program": "our DFT code", "run_in": "PBE", "as_run": ["Our DFT code strained the relaxed crystal, in PBE."], "in_general": "The cell is strained slightly along each independent direction, its atoms are relaxed, and the elastic constants are read from the stresses, in the ground state's own method and magnetic order. The moduli are Hill's means for a dense polycrystal at 0 K. They say how a perfect crystal gives at first, and nothing of when it yields or breaks. Our DFT code, VASP or ABINIT gives the forces and stresses, and our own scripts fit the constants to them. Outside our DFT code they also relax the atoms, and they correct VASP's stress for its cutoff."}, "notes": ["Our DFT code strained the relaxed crystal, in PBE."], "structure": {"origin_choice": 2, "cell": {"a": 4.166, "c": 7.055}, "sites": [["Sr", "2c", 0.25, 0.25, 0.2001], ["Cl", "2c", 0.25, 0.25, 0.6436], ["F", "2a", 0.75, 0.25, 0]], "relaxed_in": "PBE", "starting_structure": "a measured one from the Crystallography Open Database"}, "values": {"bulk_modulus_in_GPa": 47, "shear_modulus_in_GPa": 23, "Young's_modulus_in_GPa": 59}, "notes_on_the_results": {"notes": ["Elastic constants in GPa (atoms relaxed under strains of about 1%, x along a and y in the plane of a and b): C₁₁ = 81.8, C₁₂ = 25.2, C₁₃ = 36.6, C₃₃ = 64.1, C₄₄ = 23.8, C₆₆ = 25.6.", "A polycrystal, by Hill's mean: bulk modulus 47.1 GPa, shear modulus 22.7 GPa, Young's modulus 58.7 GPa, Poisson's ratio 0.29."]}, "run_times": {"this_calculation": ["Our DFT code, PBE relaxation in a fixed cell for the elastic constants, 4 runs (6 atoms, 150 k-points): from 6 s (3 steps) to 7 s (4 steps) on 4 vCPUs (Intel Xeon), summing to 27 s."]}}